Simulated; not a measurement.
{"formula": "BaAg2SbSe4", "space_group": "I222", "property": "Mössbauer parameters", "of": {"nucleus": "121Sb"}, "method": {"name": "r²SCAN+rVV10", "program": "dft", "known_error": "In our tests its isomer shifts missed 16 measured ones by 0.5 mm/s on average, and its quadrupole couplings missed 83 measured ones of various elements, three of them Sb's, by 10% in the median."}, "notes": ["The parameters are for atoms at rest. Velocities are for the γ ray of 37.13 keV. The coupling is eQVzz, for the ground level's tabulated quadrupole moment Q of −543 mb (Stone, IAEA, INDC(NDS)-0833, 2021).", "The hyperfine field rests on the calculated magnetic order, leaves out its orbital and dipolar parts, and isn't given as a value. At Sb in Pd₂MnSb it was 15% too large (Phys. Rev. C 13, OSTI 7362589).", "The isomer shift is against InSb, from the density at the nucleus by a straight line that is fitted to the measured shifts of 16 sites. In our tests that line put InSb itself at +0.47 mm/s, and not at zero. How well it ranks similar crystals hasn't been tested.", "Spin–orbit coupling is left out, which can move the gradients at and beside Sb. In our tests it moved some heavy elements' by next to nothing, and Bi's in Bi₂Se₃ by over half.", "The gradients are those of the magnetic state, whose order, uneven filling of the orbitals or slight distortion can give a site a gradient or an asymmetry that the structure's symmetry forbids."], "caution": "The crystal's structure or ground state is in some doubt; see the notes after the results.", "structure": {"cell": {"a": 7.129, "b": 7.543, "c": 8.376}, "sites": [["Ag", "4i", 0, 0, 0.322], ["Ba", "2b", 0.5, 0, 0], ["Sb", "2d", 0, 0.5, 0], ["Se", "8k", 0.2116, 0.2961, 0.1823]], "relaxed_in": "r²SCAN+rVV10", "starting_structure": "a calculated one from the Alexandria database"}, "values": {"sites": {"Sb": {"isomer_shift_mm_per_s": -4.65, "quadrupole_coupling_mm_per_s": 0.33, "Vzz_1e21_V_per_m2": -0.76, "asymmetry": 0.44, "Vzz_axis": "along b", "contact_hyperfine_field_T": null}}}, "ground_state": {"method": "r²SCAN+rVV10", "program": "dft", "energy_above_hull_meV_per_atom": 91, "magnetic_order": "antiferromagnetic", "kind_of_order_is_decided_in_this_method": false}, "notes_on_the_results": {"notes": ["At Sb the calculation gives a contact hyperfine field of size 311.1 T.", "By Löwdin's projections, Sb's valence shell holds 1.76 s and 2.50 p electrons, of which the p orbital along the axis of Vzz holds 0.84 electrons, and the two across it 0.83 each on average. These counts move charge from anions to cations, so they compare only between sites with like neighbours, and to about 0.03 electron. In our tests an imbalance of under 0.2 electron followed the gradient poorly. In a few test crystals an s electron was worth about −19 mm/s of shift, and a p electron +1.", "The remaining notes are on the crystal's structure and ground state.", "The magnetic order is undecided, since the lowest states are too close to rank with confidence. DFT often gives a metal weak moments that the real one lacks, so this one's may not be real.", "In its magnetic order, a distortion strains the crystal by up to 0.3%, which is averaged out in the structure that is given."]}, "run_times": {"this_property": ["r²SCAN+rVV10 single point with electric field gradients, 2 runs (16 atoms, spin-polarised): 81 s (192 k-points) and 4.1 min (432 k-points) on 16 vCPUs.", "r²SCAN+rVV10 single point (16 atoms, 192 k-points, spin-polarised): 3.5 min on 16 vCPUs (Intel Xeon).", "Together these used 2.4 vCPU-hours."]}}